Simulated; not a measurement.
{"formula": "HfTiAl2", "space_group": "P4/mmm", "property": "plasma frequency and Fermi velocity", "method": {"name": "r²SCAN", "program": "The DFT code and BoltzTraP2 26.3.1", "known_error": "In our tests on 28 metals, its plasma frequencies missed the measured ones by 13% in the median and were mostly too high, most of all in the magnets Fe and FeSn, at 1.7 and 2.6 times the measured."}, "notes": ["BoltzTraP2 interpolated the bands from 270 irreducible k-points. The sums over the Fermi surface are at 300 K, without spin–orbit coupling. The plasma frequency is Drude's, unscreened. All electrons are taken to have one mean free path λ, which isn't calculated. Correlations that make electrons heavier are left out."], "values": {"plasma_frequency_eV": 5.12, "rms_fermi_velocity_1e5_m_per_s": 4.84, "resistivity_times_mean_free_path_1e-16_ohm_m2": 9.53, "lowest_plasma_frequency_eV": 4.79, "highest_plasma_frequency_eV": 5.27, "resistivity_times_mean_free_path_along_best_axis_1e-16_ohm_m2": 8.88, "resistivity_times_mean_free_path_along_worst_axis_1e-16_ohm_m2": 11.2}, "structure": {"cell": {"a": 2.914, "c": 8.174}, "sites": [["Hf", "1a", 0, 0, 0], ["Ti", "1b", 0, 0, 0.5], ["Al", "2h", 0.5, 0.5, 0.2608]], "relaxed_in": "r²SCAN", "starting_structure": "a calculated one from the Alexandria database"}, "ground_state": {"method": "r²SCAN", "program": "dft", "energy_above_hull_meV_per_atom": 69, "magnetic_order": "none"}, "notes_on_the_results": {"notes": ["The plasma frequency is 5.27 eV in the ab plane and 4.79 along c, with a root mean square of 5.12. On their own k-mesh, these sums have 0.74 states per eV and atom at the Fermi level.", "The resistivity times λ is 8.88 × 10⁻¹⁶ Ω m² in the ab plane and 11.2 along c, with a harmonic mean of 9.53."]}, "run_times": {"this_property": ["r²SCAN single point with band energies, 3 runs (4 atoms, 600 k-points): from 8 s (bands at 105 k-points) to 13 s (bands at 320 k-points) on 4 vCPUs (Intel Xeon), summing to 31 s.", "BoltzTraP2, band interpolation and Boltzmann transport, 2 runs (4 atoms, 5 bands): 7 s (105 irreducible k-points) and 9 s (270 irreducible k-points) on 4 vCPUs (Intel Xeon).", "Together these used 3.1 vCPU-minutes."]}}